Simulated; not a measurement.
{"formula": "HfNiGe", "space_group": "F-43m", "property": "elastic stiffness", "method": {"name": "r²SCAN, from the stresses under strains of about 1% with the atoms relaxed, at 0 K", "program": "dft", "known_error": "In our tests of r²SCAN on semiconductors and insulators without moments, the bulk modulus was typically 6% from the measured one (167 crystals), and the shear modulus 4%, mostly too high (57)."}, "notes": ["The constants are the independent ones, in Voigt's notation.", "The first three moduli are a polycrystal's, as Hill's means of Reuss's and Voigt's bounds, and they give the sound speeds and the Debye temperature. The hydrostatic bulk modulus is a single crystal's, in the limit of zero pressure. The minimum conductivity is Cahill's estimate of what vibrations alone would carry in the same solid fully disordered, at high temperature, and isn't the crystal's.", "An elastically stable crystal can still have unstable vibrations.", "The values leave out spin–orbit coupling.", "The remaining notes are on the crystal's structure and ground state.", "In an intermetallic compound, boride, carbide or silicide of a transition metal, the gap in r²SCAN can be too wide as well as too narrow."], "values": {"bulk_modulus_GPa": 157, "shear_modulus_GPa": 92.9, "young_modulus_GPa": 233, "poisson_ratio": 0.25, "elastically_stable": true, "elastic_constants_GPa": {"C11": 275, "C12": 98.3, "C44": 96.2}, "density_g_per_cm3": 10.4, "hydrostatic_bulk_modulus_GPa": 157, "bulk_modulus_bounds_GPa": [157, 157], "shear_modulus_bounds_GPa": [92.8, 93.0], "universal_anisotropy_index": 0.01, "bulk_over_shear_modulus": 1.69, "young_moduli_along_x_y_z_GPa": [223, 223, 223], "linear_compressibilities_along_x_y_z_per_TPa": [2.12, 2.12, 2.12], "longitudinal_sound_speed_km_per_s": 5.19, "transverse_sound_speed_km_per_s": 2.98, "mean_sound_speed_km_per_s": 3.31, "debye_temperature_K": 388, "minimum_lattice_thermal_conductivity_W_per_m_K": 0.96}, "structure": {"cell": {"a": 5.818}, "sites": [["Hf", "4a", 0, 0, 0], ["Ni", "4c", 0.25, 0.25, 0.25], ["Ge", "4b", 0.5, 0.5, 0.5]], "relaxed_in": "r²SCAN", "starting_structure": "a calculated one from the Open Quantum Materials Database"}, "ground_state": {"method": "r²SCAN", "program": "dft", "energy_above_hull_meV_per_atom": 0, "magnetic_order": "none"}, "run_times": {"this_property": ["r²SCAN relaxation in a fixed cell for the elastic constants, 2 runs (3 atoms, 1,024 k-points, 3 steps): 22 to 24 s each on 4 vCPUs (AMD EPYC)."]}}